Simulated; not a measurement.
{"formula": "C6H13O3P", "space_group": "P2_1/m", "property": "spin–orbit splittings at the band edges", "method": {"name": "r²SCAN with spin–orbit coupling", "program": "dft", "known_error": "In our tests on 11 semiconductors with no atom heavier than tellurium, r²SCAN's split-off energies were typically 5% under the measured ones (in Carrier and Wei, arXiv:cond-mat/0403409), while its gaps are usually too narrow, and its spin splittings have had only one test against measurement (Sakano et al., arXiv:1205.3005)."}, "notes": ["The bands, and so the gap, were made self-consistent with spin–orbit coupling, with no atom moved.", "The crystal has an inversion, which with time reversal keeps every level twofold, so no band's spins are split.", "Coordinates of k are in the reciprocal axes of the conventional cell.", "The remaining notes are on the crystal's structure and ground state.", "In a crystal of molecules, the gap in r²SCAN+rVV10 was typically 35 to 45% narrower than by G₀W₀ in our tests."], "caution": "The crystal's structure or ground state is in some doubt; see the notes after the results.", "structure": {"cell": {"a": 6.382, "b": 6.78, "c": 8.949, "beta": 104.03}, "sites": [["C", "2e", 0.2182, 0.25, 0.165], ["C", "2e", 0.2643, 0.25, 0.5008], ["C", "4f", 0.1979, 0.0647, 0.4041], ["C", "4f", 0.2884, 0.0632, 0.2611], ["H", "2e", 0.0415, 0.25, 0.1242], ["H", "2e", 0.1929, 0.25, 0.6002], ["H", "2e", 0.4401, 0.25, 0.5469], ["H", "4f", 0.0215, 0.0567, 0.3673], ["H", "4f", 0.2335, 0.5686, 0.1922], ["H", "4f", 0.2508, 0.5678, 0.4729], ["H", "4f", 0.3045, 0.5574, 0.9201], ["H", "4f", 0.4654, 0.0574, 0.2953], ["P", "2e", 0.3188, 0.25, -0.005], ["O", "2e", 0.564, 0.25, 0.0366], ["O", "4f", 0.2218, 0.0702, 0.8931]], "relaxed_in": "r²SCAN+rVV10", "starting_structure": "a measured one from the Crystallography Open Database"}, "values": {"r²SCAN_gap_without_the_coupling_eV": 6.4, "r²SCAN_gap_with_the_coupling_eV": 6.4, "valence_top_at": "near k = (0.17, 0, −0.5)", "conduction_bottom_at": "Γ", "valence_spin_splitting_meV": 0, "valence_spin_splitting_coefficient_α_eV_Å": 0, "conduction_spin_splitting_meV": 0, "conduction_spin_splitting_coefficient_α_eV_Å": 0}, "ground_state": {"method": "r²SCAN+rVV10", "program": "dft", "energy_above_hull_meV_per_atom": 32, "magnetic_order": "none"}, "notes_on_the_results": {"notes": ["Without the coupling, neither edge is a threefold level that lies clear of the other bands, so no split-off energy is given.", "The remaining notes are on the crystal's structure and ground state.", "Its volume ends 7% smaller and its cell's a ends 6% shorter than in the measured structure from which it began. The calculation leaves out thermal and zero-point expansion."]}, "run_times": {"this_property": ["r²SCAN single point (46 atoms, 24 k-points): 11 s on 4 vCPUs (AMD EPYC).", "r²SCAN single point (46 atoms, 96 k-points): 9 s on 16 vCPUs (AMD EPYC).", "r²SCAN single point with band energies, 3 runs (46 atoms, 24 k-points): from 7 s (bands at 17 k-points) to 14 s (bands at 85 k-points) on 16 vCPUs (AMD EPYC), summing to 30 s.", "r²SCAN+SOC single point with band energies (46 atoms, 24 k-points, with a search for the band edges over many further k-points): 17 s on 16 vCPUs (AMD EPYC).", "Together these used 16 vCPU-minutes."]}}